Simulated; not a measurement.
{"formula": "Cu2NpCl6", "space_group": "P2_1/c", "property": "Bader charges", "method": {"name": "r²SCAN+U+rVV10 (U = 3 eV on Cu), with Bader's analysis of the density", "program": "our DFT code", "known_error": "In our tests on over 100 crystals, our DFT code's and VASP's mean charges of an element differed by 0.01 e in the median, and by about 0.3 e at most, in perchlorates, where our DFT code's match a calculation with all the electrons."}, "notes": ["A Bader charge is not an oxidation state: in a salt it's usually smaller, and in an alloy it also counts how the atoms share the space.", "Our own script averages the atoms' charges, and gives any maximum of the density on a bond between two like atoms of a non-metal or metalloid to those atoms.", "The values leave out spin–orbit coupling.", "The remaining notes are on the crystal's structure and ground state.", "A partly filled 5f shell has several states in r²SCAN, and a calculation can end in one that is up to 0.1 eV per atom above the lowest, with another gap and another ranking of the magnetic orders.", "The ground state's moments on neptunium are the spins alone, without the orbital moments that spin–orbit coupling brings. The real moments on neptunium, and their order, may be quite different, or they may vanish.", "r²SCAN puts the filled 5f levels of neptunium too high and the empty ones too low, so the real gap may be much wider than r²SCAN's, as it was by 1.5 to 2 eV in our tests of three dioxides.", "r²SCAN+U+rVV10 can choose the wrong magnetic order, or give one to a crystal that really has none."], "caution": "The crystal's structure or ground state is in some doubt; see the notes after the results.", "values": {"mean_charges_e": {"Cu": 0.66, "Np": 2.27, "Cl": -0.6}, "mean_basin_volumes_Å3": {"Cu": 14.5, "Np": 18.3, "Cl": 28.2}}, "structure": {"cell": {"a": 6.169, "b": 6.278, "c": 12.545, "beta": 117.01}, "sites": [["Cu", "4e", 0.4357, 0.1635, 0.8415], ["Np", "2a", 0, 0, 0], ["Cl", "4e", 0.0574, 0.1775, 0.8264], ["Cl", "4e", 0.2579, 0.6717, 0.0002], ["Cl", "4e", 0.4115, 0.1745, 0.1633]], "relaxed_in": "r²SCAN+U+rVV10 (U = 3 eV on Cu)", "starting_structure": "a calculated one from the Alexandria database"}, "ground_state": {"method": "r²SCAN+U+rVV10", "program": "our DFT code", "energy_above_hull_meV_per_atom": 0, "magnetic_order": "ferromagnetic", "kind_of_order_is_decided_in_this_method": false}, "notes_on_the_results": {"notes": ["The remaining notes are on the crystal's structure and ground state.", "The crystal's relaxation moved far from the starting structure.", "The crystal's strongest bonds, judged by their lengths, formed chains before its relaxation, and now form a three-dimensional network.", "The magnetic order is undecided, since the lowest states are too close to rank with confidence.", "The gap depends on the order: in r²SCAN+U+rVV10 and on the same k-points, another state, with opposed spins and no net moment, has a gap that is 0.15 eV wider."]}, "run_times": {"this_property": ["Our DFT code, r²SCAN+U+rVV10 single point with Bader charges (18 atoms, 96 k-points, spin-polarised): 67 s on 16 vCPUs (AMD EPYC)."]}}